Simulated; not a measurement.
{"formula": "Y5RuRh2", "space_group": "Pbam", "property": "optical response and colour of a metal", "method": {"name": "r²SCAN", "program": "dft", "known_error": "In our tests on 21 metals, its reflectance near 633 nm missed the measured one by 4 percentage points in the median, but by 19 to 28 in copper, TiN and AuAl₂, and in an earlier test by 38 in VN."}, "notes": ["The spectrum is that of independent particles, without local fields or spin–orbit coupling. The free electrons' damping isn't calculated, but taken as 0.1 eV. The transitions between bands are smeared by 0.1 eV, and their lifetimes, which would smooth peaks and dips, are left out.", "A reflectance is a flat surface's at normal incidence, and the colour is that of its mirror reflection in daylight. They and ε are means over polarisations. The film is free-standing and has that mean ε, and the sunlight is AM1.5G. The sphere is far smaller than the wavelength, and a value for a range is a mean over photon energy.", "The lowest plasmon is taken as the first energy at which ε₁ rises through zero with an ε₂ under 2, or under 5 if that zero is sharp. The strongest peak of energy loss can lie far higher. Over 8 eV ε₁ often grazes zero, so the plasmon can be many eV wide, and another zero could have counted. Its energy hasn't been tested against measurement."], "values": {"unscreened_plasma_energy_of_free_electrons_eV": 2.36, "least_unscreened_plasma_energy_over_polarisations_eV": 2.27, "polarisation_of_plasmon_and_onset": "none, as they are those of the mean ε", "lowest_plasmon_eV": 10.74, "interband_onset_eV": null, "reflectance_percent": {"450 nm": 54, "550 nm": 52, "633 nm": 52, "650 nm": 52}, "permittivity_at_633_nm": {"ε1": 4.0, "ε2": 22}, "interband_ε2": {"0.5 eV": 47, "0.75 eV": 47, "1 eV": 37, "1.25 eV": 26, "1.5 eV": 21, "2 eV": 21, "3 eV": 17, "5 eV": 6.1}, "colour_CIELAB": {"L*": 78, "a*": 0, "b*": -1, "C*": 1}, "sunlight_absorbed_by_an_opaque_piece_percent": 44, "daylight_through_a_10_nm_film_percent": 21, "width_of_hyperbolic_range_eV": 0.0, "absorption_of_a_small_sphere_in_water_um2_per_um3": {"400 to 700 nm": 13, "700 to 1350 nm": 5.2}, "mean_interband_ε2_from_800_to_2500_nm": 36}, "structure": {"cell": {"a": 7.603, "b": 11.906, "c": 4.216}, "sites": [["Y", "2a", 0, 0, 0], ["Y", "4g", 0.1651, 0.2981, 0], ["Y", "4h", 0.1759, 0.5895, 0.5], ["Ru", "2c", 0, 0.5, 0], ["Rh", "4h", 0.0353, 0.8314, 0.5]], "relaxed_in": "r²SCAN", "starting_structure": "a calculated one from the Alexandria database"}, "ground_state": {"method": "r²SCAN", "program": "dft", "energy_above_hull_meV_per_atom": 50, "magnetic_order": "none"}, "notes_on_the_results": {"notes": ["The free electrons' plasma energy is 2.36 eV (2.3 along a, 2.4 along b and 2.4 along c). The mean ε₁ first rises through zero at 0.42 eV, but with an ε₂ of 57 that is too damped to count as a plasmon. The lowest zero that is sharp, or has little loss, is the plasmon at 10.74 eV.", "The mean ε₂ of the transitions between bands is already over 1 at 0.3 eV, the lowest energy that is looked at, so no onset is given. A clear window, in which it stays under 1 just above the plasmon, is looked for only where the plasmon lies under 5 eV.", "At 633 nm, depending on the polarisation, it reflects 50% along a, 52% along b and 55% along c, a contrast of 4 points by the unrounded values.", "The absorption of a small sphere of it in water has no strong, clear peak between 0.5 and 5 eV, but rises to 86 μm² per μm³ by 5 eV. The sphere's plasmon needs ε₁ near −3.5 and a small ε₂.", "From 0.91 eV to 1.32 eV, ε₁ is negative for one polarisation and positive for another, and that is the widest of several such stretches. But to count as hyperbolic it has to be larger in size than ε₂ in both, and no such range is 0.05 eV wide. Within that stretch it comes nearest at 1.16 eV, where ε is 3.4 + 31i along a, −3.5 + 32i along b and −0.85 + 30i along c."]}, "run_times": {"this_property": ["r²SCAN single point with independent-particle optics (16 atoms, 162 k-points, 295 bands, k·p interpolation between the k-points): 2.4 min on 16 vCPUs (Intel Xeon)."]}}